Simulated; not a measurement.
{"formula": "AgNb2PS10", "space_group": "C2/c", "property": "orbital make-up of the electronic states", "method": {"name": "r²SCAN+rVV10, with Löwdin's projections of the states", "program": "our DFT code", "known_error": "In our tests on 61 crystals, our DFT code and VASP agreed within 0.05 eV on a centre and 1 point on a share nine times in ten, but another choice of orbitals often changes a share by 10 to 60% of itself, and typically moves a centre by 0.1 eV, or by 0.3 for an early metal's d and 0.7 for a metal's p."}, "notes": ["Our DFT code projects the states on free atoms' orbitals, made orthogonal by Löwdin's method, and our own script averages over energy, so counts and shares are approximate.", "A shell's centre is the mean energy of the middle 80% of its filled states, over all its element's atoms, and its marks are the means around their 10% and 90% points. Its count includes its share of the bonds, so a formally empty shell has one too.", "Energies are from the valence-band top, and states are counted down to −12 eV, or −17 for Nb 4d, P 3p and S 3p. A shell may have gaps between its marks, so its centre is a mean and needn't be a level. Weight in a distant band can pull a mark far out, and the centre too.", "The shares of the highest filled and the lowest empty state are means over any states that are degenerate with them. Those within 0.3 eV can differ, since a flatter band nearby can outweigh that state.", "The rest of the states lies in shells that aren't named, such as most elements' outer s, or in no orbital, as between the atoms. Most metals' empty p shells aren't projected on, so their neighbours' counts and shares take in part of that weight.", "The remaining notes are on the crystal's structure and ground state.", "r²SCAN+rVV10 puts Cu's and Ag's filled d levels too high, so such a compound's gap is typically 0.6 to 1.1 eV too narrow, and can close."], "structure": {"cell": {"a": 24.162, "b": 7.727, "c": 12.95, "beta": 95.42}, "sites": [["Ag", "8f", 0.055, 0.0227, 0.0871], ["Nb", "8f", 0.1375, 0.4348, 0.2127], ["Nb", "8f", 0.1397, 0.4443, 0.5045], ["P", "8f", 0.0966, 0.109, 0.3605], ["S", "8f", 0.0418, 0.0842, 0.8748], ["S", "8f", 0.0626, 0.3836, 0.0646], ["S", "8f", 0.0647, 0.3572, 0.3483], ["S", "8f", 0.0656, 0.3709, 0.6262], ["S", "8f", 0.1364, 0.0913, 0.2268], ["S", "8f", 0.1522, 0.1144, 0.4895], ["S", "8f", 0.156, 0.344, 0.8586], ["S", "8f", 0.2106, 0.3582, 0.0987], ["S", "8f", 0.2105, 0.452, 0.3709], ["S", "8f", 0.2141, 0.3914, 0.6447]], "relaxed_in": "r²SCAN+rVV10", "starting_structure": "a calculated one from the Materials Project"}, "values": {"filled_shells": {"Ag 4d": {"electrons_per_atom": 9.9, "centre_eV": -3.39, "lower_mark_eV": -4.5, "upper_mark_eV": -1.8}, "Nb 4d": {"electrons_per_atom": 4.0, "centre_eV": -3.16, "lower_mark_eV": null, "upper_mark_eV": -0.2}, "P 3p": {"electrons_per_atom": 2.8, "centre_eV": null, "lower_mark_eV": null, "upper_mark_eV": -4.3}, "S 3p": {"electrons_per_atom": 4.3, "centre_eV": -3.69, "lower_mark_eV": -7.0, "upper_mark_eV": -1.2}}, "shares_within_0.3_eV_of_the_valence_band_top_percent": {"Nb 4d": 66, "S 3p": 29, "Ag 4d": 1, "the rest": 4}, "shares_within_0.3_eV_of_the_conduction_band_bottom_percent": {"S 3p": 53, "Nb 4d": 28, "P 3p": 2, "Ag 4d": 1, "the rest": 16}, "shares_of_the_highest_filled_state_percent": {"Nb 4d": 64, "S 3p": 32, "Ag 4d": 1, "the rest": 3}, "shares_of_the_lowest_empty_state_percent": {"S 3p": 45, "Nb 4d": 22, "P 3p": 2, "Ag 4d": 2, "the rest": 29}}, "ground_state": {"method": "r²SCAN+rVV10", "program": "our DFT code", "energy_above_hull_meV_per_atom": 0, "magnetic_order": "none"}, "notes_on_the_results": {"notes": ["Part of P 3p lies far down, among the s bands, which pull its lower mark down to −13.7 eV, and can pull its centre too, which comes out at −8.48 eV, so neither is given as a value.", "Part of Nb 4d lies far down, among the s bands, which pull its lower mark down to −9.9 eV, so that isn't given as a value."]}, "run_times": {"this_property": ["Our DFT code, r²SCAN+rVV10 single point with density of states (56 atoms, 48 k-points, 320-point k-mesh for the density of states): 10 min on 16 vCPUs (AMD EPYC)."]}}